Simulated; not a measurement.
{"material": "amorphous SiO₂/largely crystalline HfO₂ with an oxide layer of 50% Al and 50% Tm", "family": "dipole layers between amorphous silica and largely crystalline hafnia", "design": {"dopant": "Tm", "codopant": "Al", "share": 50}, "added_cations_1e14_per_cm2": {"Al": 3.63, "Tm": 3.63}, "method": "Learned potentials made this structure. NEP89 quenched the two films, and PET-MAD relaxed them, and then, with every mass set to 25 u, melted the middle of the stack at 5000 K, held it at 3200 K for 4.5 ps, cooled it to 1400 K in 9 ps and then to 100 K, and relaxed it. r²SCAN in our DFT code at 500 eV (PAW, Γ point, dipole correction) then relaxed it for up to 12 steps, towards 0.12 eV/Å. Atoms tagged 0 stayed where the potentials put them, and those tagged 2 moved as one body. The undoped stacks' and crystalline oxides' values were calculated beforehand in our DFT code, with the same PAW files. A threshold shift is the vacuum step of a blank, which is the same stack with a layer of HfO₂, less this stack's. The learned potential is poor for open 4f shells, so it melted Lu in place of Tm, and only the DFT relaxation tells the two apart. There Tm is trivalent, with its 4f electrons held in the core, so their levels are left out of the gap.", "check_against_measurements": "This method missed its check: for six elements, differences between mean shifts were 0.32 V off, where 0.25 was allowed and predicting no change gives 0.44. That supports a large change's direction, and not its size. The other quantities are unchecked. Measured with Al alone, in other stacks: +40 mV for each 10¹⁴/cm² (Suarez-Segovia et al., IEEE Electron Device Letters), and +0.12 V for 0.56 nm of its oxide (Zheng et al., IEEE Transactions on Electron Devices, 2022). No measured shift was compared for Tm.", "limits": "There is no silicon channel, gate metal or fixed charge, and the layer was put at the interface by hand. The potentials have no explicit long-range electrostatics. PET-MAD's energies favour large dipoles more than r²SCAN's do, so it probably exaggerates differences between layers. The slab's free faces can set its gap. The melt's height is fixed by an assumed volume for each oxide, which the added thickness mostly repeats.", "note": "This is one small glass. Its step scatters from glass to glass by 0.6 to 1.2 V, depending on the layer, so only the mean of many is a prediction. A state's shares are as our DFT code divides it among the atoms, and another division would give other shares.", "caution": "Some of these results are doubtful; see the notes after them.", "zero_of_the_shifts": "The blank only adds HfO₂ to HfO₂, which should shift nothing, yet its vacuum step lies 0.26 ± 0.05 V from that of the stack with no layer, for an unknown cause. So the zero of these shifts is unsure by about that much, and those from the blank were mostly more negative than the measured ones. This layer's mean shift is negative from the blank and positive from the stack with no layer, so the calculation doesn't show which way it moves a threshold.", "threshold_shift_of_all_cells_V": {"mean": -0.088, "standard_error": 0.086, "cells": 127, "mean_from_the_stack_with_no_layer": 0.173}, "r2SCAN": {"vacuum_step_hafnia_less_silica_eV": -2.081, "slab_gap_eV": 3.849, "highest_filled_state_shares": {"O": 0.95, "Si": 0.03, "Hf": 0.0, "Tm": 0.02, "Al": 0.0}, "lowest_empty_state_shares": {"O": 0.38, "Si": 0.0, "Hf": 0.62, "Tm": 0.0, "Al": 0.0}, "threshold_shift_V": 1.082, "largest_force_left_eV_per_angstrom": 0.114, "dopants": {"Al": {"effective_coordination_number": 3.97, "oxygen_bond_angstrom": 1.766, "share_of_its_oxygens_on_Si": 0.47, "share_of_its_oxygens_on_Hf": 0.47}, "Tm": {"effective_coordination_number": 5.21, "oxygen_bond_angstrom": 2.2, "share_of_its_oxygens_on_Si": 0.65, "share_of_its_oxygens_on_Hf": 0.5}}, "Si_O_Si_bridges": 38, "oxygens_on_one_Si": 20, "O_O_bonds": 0}, "structure_from_the_learned_potentials": {"cell_angstrom": [10.5, 10.5, 29.0], "elements": "O O Si Si Si Si O Si O O O Si O O O O O O O O Si Si Si Si O O O O O O O Si O O O O O O Si O Si O O O Si Si Si Si O O Si Si Si O O O Si O O O O O O Si Si Si O O O O O O Hf O O O Hf O Hf O O Hf Hf O Hf O O O O Hf O Hf Hf O O O O O O O O O O O O O O O O Hf O O Hf Hf O Hf O O O O Hf Hf Hf O Hf Hf Hf Hf O O O O O O Hf O O O O Hf Hf O O Hf O O Tm O Tm O O O Tm Al Al O O O O O Tm Al Al O", "tags": "01000011111001110101001001000010001001101101101111101111101100010011000011211122222122212221112211222121211111121222211212121221121122211211212111111111111111111111", "positions_angstrom": [[1.488, 1.186, 7.036], [3.533, 1.305, 10.158], [5.208, 3.607, 6.38], [2.001, 6.512, 8.6], [0.108, 1.765, 7.73], [2.524, 10.424, 6.81], [5.455, 3.114, 16.57], [0.366, 0.698, 10.388], [5.035, 6.094, 17.614], [4.801, 9.599, 10.337], [5.12, 3.734, 14.226], [10.142, 4.735, 8.03], [2.964, 9.984, 8.328], [0.909, 8.651, 12.152], [7.338, 9.333, 11.008], [1.227, 1.279, 11.625], [0.076, 7.246, 5.236], [1.108, 9.848, 9.894], [6.92, 10.474, 6.248], [3.248, 0.196, 12.626], [5.449, 0.636, 6.582], [6.545, 5.991, 6.521], [1.317, 7.2, 17.565], [3.738, 6.014, 6.244], [5.057, 3.62, 7.996], [6.816, 3.846, 9.883], [7.717, 6.801, 5.765], [5.443, 2.107, 5.903], [2.614, 6.814, 5.412], [1.752, 9.341, 5.878], [1.827, 7.258, 10.052], [5.653, 4.68, 9.059], [9.348, 0.839, 7.221], [1.266, 7.563, 7.604], [9.679, 8.198, 10.139], [9.539, 5.99, 7.209], [3.376, 6.123, 7.829], [5.736, 7.449, 11.645], [9.212, 3.268, 13.241], [9.103, 8.836, 6.351], [5.81, 9.067, 11.482], [0.357, 1.865, 9.296], [10.342, 3.314, 7.25], [7.948, 5.974, 11.022], [4.389, 2.86, 15.372], [9.23, 7.217, 6.165], [2.896, 1.49, 11.671], [10.237, 0.972, 14.604], [4.635, 5.11, 10.231], [9.256, 4.439, 9.338], [8.168, 4.442, 10.507], [4.172, 0.146, 9.207], [7.062, 6.626, 12.204], [2.832, 3.248, 15.742], [7.928, 7.492, 13.227], [2.888, 8.634, 14.134], [0.764, 8.404, 10.566], [7.96, 9.428, 8.445], [3.282, 2.914, 12.248], [9.306, 0.267, 10.527], [6.523, 4.466, 5.954], [3.907, 4.44, 5.816], [3.986, 0.092, 6.062], [8.572, 9.406, 9.975], [1.427, 7.761, 5.988], [8.323, 10.082, 7.019], [6.332, 5.389, 12.975], [2.981, 5.722, 13.836], [5.176, 6.732, 6.054], [1.083, 5.178, 8.64], [6.45, 5.825, 8.172], [5.37, 0.556, 8.201], [9.249, 3.065, 16.918], [2.316, 5.534, 20.171], [7.522, 4.225, 21.942], [10.018, 4.856, 16.076], [6.127, 7.867, 17.067], [9.214, 5.339, 20.151], [7.522, 8.006, 23.321], [0.527, 6.759, 21.739], [4.022, 4.231, 21.951], [5.772, 5.342, 22.225], [4.02, 8.009, 23.326], [3.34, 9.782, 16.703], [5.772, 0.098, 22.233], [0.522, 4.23, 21.951], [9.272, 1.46, 23.714], [6.153, 2.666, 19.284], [2.271, 1.465, 23.721], [4.022, 2.761, 23.345], [5.772, 1.462, 23.711], [7.318, 0.918, 19.371], [0.634, 4.573, 19.666], [0.515, 0.31, 17.764], [2.272, 9.157, 23.758], [2.272, 3.91, 23.764], [10.426, 3.0, 18.526], [2.249, 0.006, 20.078], [9.268, 3.905, 23.763], [0.525, 9.484, 21.941], [4.014, 1.512, 21.758], [9.201, 10.402, 15.298], [2.27, 6.715, 23.704], [7.66, 6.941, 18.4], [7.52, 1.507, 21.756], [9.287, 0.532, 20.06], [8.306, 1.416, 17.583], [5.022, 8.289, 18.788], [7.542, 9.641, 18.375], [5.967, 4.302, 18.016], [5.985, 5.602, 20.066], [4.01, 6.76, 21.74], [9.198, 9.782, 17.291], [0.524, 8.007, 23.326], [5.774, 9.153, 23.753], [2.272, 0.103, 22.239], [7.522, 9.48, 21.935], [10.444, 8.086, 17.351], [8.171, 8.129, 16.175], [4.02, 9.484, 21.941], [0.671, 1.244, 19.573], [0.522, 2.76, 23.346], [4.044, 2.365, 19.754], [9.273, 6.71, 23.693], [4.491, 9.77, 14.783], [9.272, 5.341, 22.225], [2.272, 5.347, 22.23], [4.045, 6.346, 19.39], [5.39, 0.305, 19.929], [5.775, 3.907, 23.764], [8.115, 3.552, 14.467], [3.446, 1.334, 18.187], [5.77, 6.713, 23.692], [0.524, 1.512, 21.758], [7.522, 2.758, 23.342], [4.123, 4.223, 18.984], [1.136, 0.192, 14.4], [9.271, 9.15, 23.751], [8.58, 3.52, 11.779], [8.769, 6.231, 16.825], [9.273, 0.097, 22.234], [4.165, 1.259, 15.113], [7.52, 6.754, 21.737], [3.64, 9.758, 18.697], [1.939, 6.702, 16.119], [5.774, 9.63, 13.064], [1.39, 4.634, 14.903], [0.162, 2.132, 15.68], [7.653, 9.196, 14.305], [9.454, 1.619, 13.365], [8.031, 4.395, 17.792], [0.627, 5.857, 18.184], [4.246, 4.754, 12.286], [7.661, 6.229, 19.98], [1.898, 9.668, 13.13], [7.053, 5.776, 15.837], [4.76, 7.679, 15.503], [1.954, 2.854, 19.954], [0.093, 4.037, 13.429], [6.186, 9.65, 15.828], [2.202, 1.132, 16.379], [6.684, 4.609, 14.519], [3.203, 7.088, 14.91], [2.516, 7.775, 18.544]]}, "structure_after_r2SCAN": {"cell_angstrom": [10.5, 10.5, 29.0], "elements": "O O Si Si Si Si O Si O O O Si O O O O O O O O Si Si Si Si O O O O O O O Si O O O O O O Si O Si O O O Si Si Si Si O O Si Si Si O O O Si O O O O O O Si Si Si O O O O O O Hf O O O Hf O Hf O O Hf Hf O Hf O O O O Hf O Hf Hf O O O O O O O O O O O O O O O O Hf O O Hf Hf O Hf O O O O Hf Hf Hf O Hf Hf Hf Hf O O O O O O Hf O O O O Hf Hf O O Hf O O Tm O Tm O O O Tm Al Al O O O O O Tm Al Al O", "tags": "01000011111001110101001001000010001001101101101111101111101100010011000011211122222122212221112211222121211111121222211212121221121122211211212111111111111111111111", "positions_angstrom": [[1.488, 1.186, 7.036], [3.548, 1.294, 10.169], [5.208, 3.607, 6.38], [2.001, 6.512, 8.6], [0.108, 1.765, 7.73], [2.524, 10.424, 6.81], [5.549, 2.951, 16.354], [0.34, 0.636, 10.355], [5.058, 5.933, 17.364], [4.805, 9.547, 10.272], [5.182, 3.551, 14.035], [10.142, 4.735, 8.03], [2.964, 9.984, 8.328], [0.805, 8.598, 12.091], [7.353, 9.229, 10.989], [1.214, 1.17, 11.599], [0.076, 7.246, 5.236], [1.066, 9.793, 9.823], [6.92, 10.474, 6.248], [3.246, 0.065, 12.542], [5.449, 0.636, 6.582], [6.545, 5.991, 6.521], [1.3, 7.059, 17.347], [3.738, 6.014, 6.244], [5.057, 3.62, 7.996], [6.778, 3.8, 9.86], [7.717, 6.801, 5.765], [5.443, 2.107, 5.903], [2.614, 6.814, 5.412], [1.752, 9.341, 5.878], [1.837, 7.242, 10.05], [5.653, 4.68, 9.059], [9.348, 0.839, 7.221], [1.266, 7.563, 7.604], [9.658, 8.121, 10.057], [9.539, 5.99, 7.209], [3.376, 6.123, 7.829], [5.721, 7.36, 11.555], [9.21, 3.119, 13.1], [9.103, 8.836, 6.351], [5.805, 8.974, 11.389], [0.34, 1.834, 9.301], [10.342, 3.314, 7.25], [7.944, 5.921, 10.928], [4.444, 2.698, 15.193], [9.23, 7.217, 6.165], [2.867, 1.397, 11.664], [10.273, 0.857, 14.433], [4.6, 5.111, 10.182], [9.251, 4.383, 9.313], [8.146, 4.382, 10.451], [4.172, 0.146, 9.207], [7.038, 6.532, 12.113], [2.907, 3.116, 15.599], [7.908, 7.365, 13.148], [2.891, 8.455, 13.954], [0.723, 8.354, 10.505], [7.96, 9.428, 8.445], [3.183, 2.808, 12.31], [9.289, 0.2, 10.523], [6.523, 4.466, 5.954], [3.907, 4.44, 5.816], [3.986, 0.092, 6.062], [8.571, 9.345, 9.949], [1.427, 7.761, 5.988], [8.323, 10.082, 7.019], [6.346, 5.261, 12.853], [2.995, 5.569, 13.695], [5.176, 6.732, 6.054], [1.083, 5.178, 8.64], [6.45, 5.825, 8.172], [5.37, 0.556, 8.201], [9.199, 2.944, 16.631], [2.295, 5.351, 19.882], [7.503, 4.015, 21.648], [10.024, 4.732, 15.838], [6.166, 7.734, 16.852], [9.193, 5.137, 19.881], [7.504, 7.796, 23.027], [0.508, 6.55, 21.445], [4.004, 4.021, 21.657], [5.754, 5.132, 21.931], [4.002, 7.799, 23.032], [3.329, 9.628, 16.497], [5.754, -0.112, 21.939], [0.504, 4.02, 21.657], [9.253, 1.25, 23.42], [6.13, 2.512, 19.06], [2.252, 1.255, 23.427], [4.003, 2.551, 23.051], [5.754, 1.252, 23.417], [7.29, 0.756, 19.107], [0.609, 4.399, 19.379], [0.531, 0.172, 17.495], [2.254, 8.947, 23.464], [2.253, 3.7, 23.47], [10.428, 2.844, 18.236], [2.212, -0.176, 19.803], [9.25, 3.696, 23.469], [0.506, 9.274, 21.647], [3.996, 1.302, 21.464], [9.227, 10.321, 15.141], [2.252, 6.505, 23.41], [7.68, 6.817, 18.177], [7.502, 1.298, 21.462], [9.282, 0.316, 19.762], [8.304, 1.289, 17.36], [4.998, 8.11, 18.555], [7.482, 9.494, 18.109], [5.997, 4.167, 17.794], [5.989, 5.407, 19.791], [3.992, 6.55, 21.446], [9.195, 9.65, 17.096], [0.505, 7.797, 23.032], [5.756, 8.943, 23.459], [2.254, -0.107, 21.945], [7.504, 9.27, 21.641], [10.455, 7.964, 17.111], [8.205, 8.027, 15.959], [4.002, 9.274, 21.647], [0.649, 1.088, 19.288], [0.503, 2.55, 23.052], [4.023, 2.244, 19.502], [9.255, 6.5, 23.399], [4.483, 9.612, 14.618], [9.254, 5.131, 21.931], [2.253, 5.137, 21.936], [4.027, 6.179, 19.107], [5.384, 0.111, 19.677], [5.757, 3.697, 23.47], [8.144, 3.368, 14.376], [3.466, 1.181, 17.963], [5.752, 6.503, 23.398], [0.505, 1.302, 21.464], [7.503, 2.548, 23.048], [4.102, 4.074, 18.689], [1.161, 0.057, 14.276], [9.252, 8.941, 23.457], [8.495, 3.411, 11.697], [8.828, 6.132, 16.619], [9.255, -0.113, 21.94], [4.202, 1.112, 14.947], [7.502, 6.544, 21.443], [3.642, 9.599, 18.468], [1.944, 6.53, 15.932], [5.765, 9.547, 12.944], [1.406, 4.446, 14.704], [0.216, 2.053, 15.459], [7.673, 9.142, 14.106], [9.457, 1.472, 13.196], [8.064, 4.271, 17.585], [0.547, 5.739, 17.951], [4.253, 4.607, 12.204], [7.657, 6.037, 19.705], [1.898, 9.53, 13.02], [7.095, 5.652, 15.647], [4.778, 7.531, 15.304], [1.949, 2.682, 19.705], [0.081, 3.904, 13.222], [6.19, 9.514, 15.639], [2.225, 1.018, 16.168], [6.716, 4.46, 14.375], [3.219, 6.936, 14.752], [2.489, 7.612, 18.332]]}, "notes_on_the_results": {"known_limit": "Where our DFT code holds a lanthanide's 4f shell in the core, it uses pslibrary's PAW files with an added f projector. That projector was set by agreement with VASP, so a repeat in VASP isn't wholly independent. "}, "run_times": ["melt and quench of 2 cells with the learned potential PET-MAD, 64 runs (164 atoms): 3,037 to 5,929 s each on 4 vCPUs (AMD EPYC, Intel Xeon).", "r²SCAN relaxation in our DFT code, 127 runs (164 atoms): 94 to 840 s each on 16 vCPUs (AMD EPYC, Intel Xeon).", "HSE06 single point in our DFT code, 4 runs (164 atoms): 530 to 1,198 s each on 16 vCPUs (AMD EPYC, Intel Xeon)."]}